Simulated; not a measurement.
{"formula": "Y2Mo4O15", "space_group": "P2_1/c", "property": "the band gap in LAK, TASK, mTASK or HLE17, semilocal stand-ins for a hybrid", "method": {"name": "a meta-GGA made for gaps, starting from the crystal as relaxed in r²SCAN", "program": "VASP 6.6.1", "settings": {"functional": "HLE17"}, "run_in": "HLE17", "in_general": "Each meta-GGA is self-consistent on the ground state's structure and magnetic order, without spin–orbit coupling. Against measured gaps, our mean signed errors for s–p semiconductors and for insulators over 4.5 eV were: TASK +0.1 and −0.5 eV, mTASK +0.4 and +0.5, LAK −0.2 and −2.4, HLE17 −0.3 and −1.7, and r²SCAN −0.6 and −2.5. All were low for oxides with empty d shells, and TASK averaged −0.7 in oxides and fluorides. VASP gives the levels, and our own scripts find the band edges. Any check in GPAW calls Libxc through a wrapper of our own for LAK and HLE17, and makes some of its PAW files afresh.", "caveats": ["HLE17's authors scaled its exchange and correlation empirically, partly to match semiconductors' measured band gaps, and this crystal may have been among those used."]}, "structure": {"cell": {"a": 6.818, "b": 9.605, "c": 10.587, "beta": 105.27}, "sites": [["Y", "4e", 0.2892, 0.0231, 0.7246], ["Mo", "4e", 0.1196, 0.0962, 0.1551], ["Mo", "4e", 0.4195, 0.7435, 0.9893], ["O", "2a", 0, 0, 0], ["O", "4e", 0.0523, 0.0292, 0.2914], ["O", "4e", 0.1108, 0.2227, 0.6461], ["O", "4e", 0.2557, 0.6352, 0.3843], ["O", "4e", 0.2814, 0.6529, 0.0821], ["O", "4e", 0.3767, 0.0567, 0.1812], ["O", "4e", 0.3802, 0.168, 0.9006], ["O", "4e", 0.4791, 0.1266, 0.6039]], "relaxed_in": "r²SCAN", "starting_structure": "a measured one from the Crystallography Open Database"}, "values": {"band_gap_in_HLE17_in_eV": 3.37, "excess_of_the_least_direct_gap_over_the_band_gap_in_HLE17_in_eV": 0.04}, "notes_on_the_results": {"notes": ["Band gap in HLE17, by VASP, on the structure that r²SCAN gave: 3.37 eV, indirect, from the zone-boundary point k = (0.5, 0, 0) to Γ. The least direct gap is 3.41 eV, at the zone-boundary point k = (0.5, 0, 0). Here k is in the reciprocal axes of the conventional cell.", "Band gap in r²SCAN itself, by our DFT code in the ground state: 3.76 eV, indirect, from the zone-boundary point k = (0.5, 0, 0) to Γ."]}, "run_times": {"this_calculation": ["VASP, HLE17 ground state and band-edge search (42 atoms, 20 k-points): 44 min on 16 vCPUs (AMD EPYC)."]}}